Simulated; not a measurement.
{"formula": "Li2SnN2", "space_group": "P-3m1", "property": "electric field gradients and quadrupole couplings", "method": {"name": "r²SCAN", "program": "dft", "known_error": "In our tests on 74 crystals, 83 quadrupole couplings of various elements lay typically 10% from the measured ones, and within 25% four times in five, though small ones can be far off."}, "notes": ["The gradients are for atoms at rest. Vzz is the tensor's principal value of largest size. A coupling is the size of eQVzz/h, for the isotope's tabulated quadrupole moment Q (Stone, IAEA, INDC(NDS)-0833, 2021).", "Spin–orbit coupling is left out, which can move the gradients at and beside Sn. In our tests it moved some heavy elements' by next to nothing, and Bi's in Bi₂Se₃ by over half.", "The remaining notes are on the crystal's structure and ground state.", "The gap in r²SCAN is typically 20 to 30% too narrow, by our tests."], "values": {"sites": {"Li": {"Vzz_1e21_V_per_m2": 0.017, "asymmetry": 0.0, "isotope": "7Li", "quadrupole_coupling_size_MHz": 0.016, "highest_NQR_line_MHz": 0.008}, "Sn": {"Vzz_1e21_V_per_m2": 1.34, "asymmetry": 0.0}, "N": {"Vzz_1e21_V_per_m2": -1.54, "asymmetry": 0.0, "Vzz_axis": "along c (towards a neighbouring Li)", "isotope": "14N", "quadrupole_coupling_size_MHz": 0.763, "highest_NQR_line_MHz": 0.573}}}, "structure": {"cell": {"a": 3.257, "c": 5.437}, "sites": [["Li", "2d", "1/3", "2/3", 0.3793], ["Sn", "1a", 0, 0, 0], ["N", "2d", "1/3", "2/3", 0.7742]], "relaxed_in": "r²SCAN", "starting_structure": "a calculated one from the Materials Project"}, "ground_state": {"method": "r²SCAN", "program": "dft", "energy_above_hull_meV_per_atom": 0, "magnetic_order": "none"}, "notes_on_the_results": {"notes": ["By Löwdin's projections, N's p orbital along the axis of Vzz holds 1.59 electrons, and the two across it 1.49 each on average. These counts move charge from anions to cations, so they compare only between sites with like neighbours, and to about 0.03 electron. In our tests an imbalance of under 0.2 electron followed the gradient poorly."]}, "run_times": {"this_property": ["r²SCAN single point with electric field gradients (5 atoms, 972 k-points): 6 s on 4 vCPUs (Intel Xeon).", "r²SCAN single point (5 atoms, 972 k-points): 6 s on 4 vCPUs (Intel Xeon).", "Together these used 48 vCPU-seconds."]}}